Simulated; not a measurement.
{"formula": "CrSnMoO6", "space_group": "P4_2nm", "property": "effective masses", "method": {"name": "r²SCAN+U without spin–orbit coupling or phonons, as the bare bands' conductivity masses, averaged over each edge's carriers at 300 K", "program": "The DFT code and BoltzTraP2 26.3.1"}, "notes": ["A carrier's mass is the harmonic mean over directions.", "The distance to the next band is the least at one k-point, among the states within 0.1 eV of the edge.", "A density-of-states mass is that of one band with both spins which would hold as many carriers.", "Spin–orbit coupling on its heavy atoms can change the masses markedly.", "The moments are held in their order, which a real crystal may have lost at 300 K. Another order, even of nearly the same energy, can halve or double a heavy mass.", "These masses can depend strongly on the U, and with the same U two codes differed by a quarter in one of our tests. Real carriers in such a crystal may hop as small polarons, which are left out.", "Coordinates of k are in the reciprocal axes of the conventional cell.", "The remaining notes are on the crystal's structure and ground state.", "The gap in r²SCAN+U may be too narrow, but a U on Mo or W can also open a gap in a crystal that is really a metal.", "r²SCAN+U can choose the wrong magnetic order, or give one to a crystal that really has none."], "caution": "Some of these results are doubtful; see the notes after them.", "structure": {"cell": {"a": 4.62, "c": 9.352}, "sites": [["Cr", "2a", 0, 0, 0], ["Sn", "2a", 0, 0, 0.3334], ["Mo", "2a", 0, 0, 0.6665], ["O", "4c", 0.1878, 0.1878, 0.8334], ["O", "4c", 0.1976, 0.1976, 0.5047], ["O", "4c", 0.2024, 0.2024, 0.1626]], "relaxed_in": "r²SCAN+U (U = 1 eV on Cr and 2.7 eV on Mo)", "starting_structure": "a calculated one from the Alexandria database"}, "values": {"electron_mass_mₑ": 4.5, "electron_masses_by_direction_mₑ": {"in the ab plane": 3.3, "along c": 21}, "electron_density_of_states_mass_mₑ": 5.9, "effective_density_of_conduction_states_at_300_K_per_cm3": 3.6e+20, "conduction_bottom_at": "near k = (0.43, 0.43, 0)", "distance_to_the_next_conduction_band_of_its_spin_eV": 0.0, "distance_to_the_conduction_bottom_of_the_other_spin_eV": 0.83, "hole_mass_mₑ": 3.1, "hole_masses_by_direction_mₑ": {"in the ab plane": 3.7, "along c": 2.3}, "hole_density_of_states_mass_mₑ": 5.2, "effective_density_of_valence_states_at_300_K_per_cm3": 2.9e+20, "valence_top_at": "near k = (0.5, 0.31, 0.5)", "distance_to_the_next_valence_band_of_its_spin_eV": 0.0, "distance_to_the_valence_top_of_the_other_spin_eV": 0.82}, "ground_state": {"method": "r²SCAN+U", "program": "dft", "energy_above_hull_meV_per_atom": 15, "magnetic_order": "ferromagnetic"}, "notes_on_the_results": {"notes": ["HSE06 puts the valence top at A, so the holes' masses may differ from these.", "The remaining notes are on the crystal's structure and ground state.", "The gap depends on the magnetic order: on the k-points of the final runs in r²SCAN+U, an order with opposed spins at +1.6 meV per Cr or Mo atom has a gap about 0.4 eV wider than the given order's."], "on_the_method": {"known_error": "We have no test on magnets or on bands as narrow as its electrons' and holes', whose masses depend strongly on the functional and the U, and whose real carriers often hop as small polarons."}}, "run_times": {"this_property": ["r²SCAN+U single point with band energies, 6 runs (18 atoms, 200 k-points, spin-polarised): from 20 s (bands at 40 k-points) to 78 s (bands at 320 k-points) on 16 vCPUs (AMD EPYC), summing to 5.2 min.", "r²SCAN+U single point with band energies (18 atoms, 200 k-points, bands at 2 k-points, spin-polarised): 41 s on 4 vCPUs (AMD EPYC).", "BoltzTraP2, band interpolation and Boltzmann transport (18 atoms, 8 bands, 557 irreducible k-points): 24 s on 4 vCPUs (AMD EPYC).", "Together these used 87 vCPU-minutes."]}}